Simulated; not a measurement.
{"formula": "ScVO4", "space_group": "Cmcm", "property": "point defect", "of": {"defect": "interstitial V"}, "method": {"name": "r²SCAN supercell at one k-point, searched from several starting structures in PBEsol, corrected for its size, and set against HSE06's band edges", "program": "VASP 6.6.1, with our DFT code for the band edges and the permittivity, and pydefect 0.10.1 for the correction"}, "notes": ["Charges from +5 to −1 were calculated, in a supercell of 72 atoms whose images lie 9.5 Å apart. There, at one mean-value k-point, away from Γ, VASP relaxed 40 defect structures with PBEsol, and then, with r²SCAN, the best at each charge that the defect held. A relaxation stops, often at its first step in the second functional, once it is predicted to gain under 4 meV more in the first or 8 meV in the second, and that gain is counted. One that runs out of steps may have up to 50 meV left. The size correction (after Kumagai and Oba) uses a static permittivity of 12.6 to 14.8 by axis.", "The remaining notes are on the crystal's structure and ground state.", "In our tests on thirteen oxides of pentavalent V, the gap in r²SCAN was from 13% narrower than the measured one to 30% wider, and more often wider."], "caution": "Some of these results are doubtful; see the notes after them.", "structure": {"cell": {"a": 5.682, "b": 8.43, "c": 6.518}, "sites": [["Sc", "4a", 0, 0, 0], ["V", "4c", 0, 0.3599, 0.25], ["O", "8f", 0, 0.2449, 0.0433], ["O", "8g", 0.24, 0.9752, 0.25]], "relaxed_in": "r²SCAN", "starting_structure": "a calculated one from the Open Quantum Materials Database"}, "values": {"host_band_gap_eV": 4.63, "stable_charges": [4, 3, 2, 1, 0, -1], "transition_levels": [{"charges": "+4/+3", "above_valence_band_eV": 2.05, "below_conduction_band_eV": 2.58}, {"charges": "+3/+2", "above_valence_band_eV": 2.31, "below_conduction_band_eV": 2.31}, {"charges": "+2/+1", "above_valence_band_eV": 3.45, "below_conduction_band_eV": 1.18}, {"charges": "+1/0", "above_valence_band_eV": null, "below_conduction_band_eV": null}, {"charges": "0/-1", "above_valence_band_eV": null, "below_conduction_band_eV": null}], "formation_energy_with_fermi_level_at_valence_band_top_eV": {"+5": -8.52, "+4": -8.8, "+3": -6.74, "+2": -4.43, "+1": -0.98, "0": null, "-1": 7.25}, "formation_energy_with_fermi_level_in_mid_gap_eV": 0.2, "growth_for_these_energies": {"favours_the_defect": "most", "chemical_potentials_from_elements_at_0_K_eV": {"V": -3.28}, "in_equilibrium_with": ["solid Sc₂O₃ from the Materials Project", "solid V₅O₉"]}, "opposite_growth": {"chemical_potentials_from_elements_at_0_K_eV": {"V": -6.36}, "in_equilibrium_with": ["O₂ gas at 1000 K and 1 bar", "solid Sc₂O₃ from the Materials Project"], "adds_to_formation_energy_eV": 3.08}, "unpaired_electrons": {"+4": 1, "+3": 2, "+2": 3, "+1": 4, "0": null, "-1": 4}, "capture_of_a_carrier": {"charge_before": 3, "captures": "electron", "zero_phonon_line_eV": 2.32, "relaxation_energy_eV": 1.18, "mean_phonon_energy_meV": 39, "huang_rhys_factor": null, "classical_barrier_to_nonradiative_capture_eV": 0.27, "emission_peak_if_radiative_eV": 1.13, "emission_width_at_300_K_eV": 0.63}}, "ground_state": {"method": "r²SCAN", "program": "our DFT code", "energy_above_hull_meV_per_atom": 13, "magnetic_order": "none"}, "notes_on_the_results": {"notes": ["Aligned by the mean electrostatic potential, HSE06's valence-band top lies 0.66 eV below r²SCAN's, and its conduction-band bottom 0.56 eV above r²SCAN's, whose gap is 3.41 eV with the supercell's settings. Unless it is said below, a deep level stays put while those edges move, so its depth changes by that edge's shift.", "At a charge of +3, with two unpaired electrons and 84% of the atoms' spin on one V, it has 4 O at 1.79 to 1.95 Å, and one V atom has moved 1.5 Å away from it. At a charge of +2, with three unpaired electrons and 81% of the atoms' spin on one V, it has 6 O at 1.98 to 2.29 Å. At a charge of +4, with one unpaired electron and 77% of the atoms' spin on one V, it has 4 O at 1.68 to 1.89 Å, and one V atom has moved 1.5 Å away from it. At a charge of +1, with four unpaired electrons and 79% of the atoms' spin on two V, it has 6 O at 1.99 to 2.09 Å. At a charge of 0, with five unpaired electrons and 68% of the atoms' spin on two V, it has 6 O at 2.01 to 2.11 Å.", "From its element at 0 K, whatever else that would form, it costs 3.28 eV less.", "At a charge of +3 the defect can capture an electron from the conduction-band bottom, which frees 2.32 eV. The atoms then move, by 13.1 amu^½ Å in mass-weighted distance, and give 1.18 eV to phonons, so the emission peaks at 1.13 eV. Of that relaxation, 0.09 eV is the correction for the cell's size, mostly for the ions' polarisation beyond it. The motion and its forces are only those within the cell. By the forces that set off that motion, the phonons' mean energy is 39 meV, and so the Huang–Rhys factor is 31. That makes the band 0.50 eV wide at half its height in the cold, and 0.63 eV at 300 K. The two states' parabolas cross 0.27 eV up, which is the classical barrier to capture without light. Any error in HSE06's gap passes into these energies. Stiff modes rule the phonons' mean energy, and far softer ones the atoms' motion, so that Huang–Rhys factor can't be trusted. This isn't the light of a transition within V's own d or f shells, which wasn't calculated. The electron is taken from its band's edge, though by this method it first traps itself in this crystal, by 0.39 eV, which would lower the zero-phonon line by as much. In our tests in GaN, this method's emission peaks were 0.15 to 0.9 eV too low.", "Where V has a partly filled d or f shell, its levels are less sure, since r²SCAN misplaces such a shell. The spin isn't settled, since with one unpaired electron the charge of 0 lies only about 0.10 eV higher than with five.", "These numbers aren't settled, and are only for information. With the Fermi level at the valence-band top, the formation energy came out at 2.97 eV at a charge of 0. Counted from the valence-band top, the runs put the level (+1/0) at 3.95 eV and the level (0/−1) at 4.28 eV.", "O₂ is taken as no richer than at 1000 K and 1 bar, and all else is at 0 K. With the Fermi level less than 2.25 eV above the valence-band top its energy is below zero, so it would form until it had pushed the Fermi level back.", "The energy at a charge of 0 and the levels beside it aren't settled, since they turn on whether one of its orbitals shifts with a band edge from r²SCAN to HSE06. The size correction reaches 4.2 eV, so the energy at a charge of +5 and +4 is less sure. Its structure at a charge of −1 isn't described here, and may differ by bonds that are broken or made. Only its likeliest places were calculated, so a lower one may have been missed. Only the nearest neighbours are listed, so longer bonds may be left out. In such a compound of V, HSE06's gap may be too wide as well as too narrow, and the levels' depths err with it. The edges' error also passes into the formation energies of charged states, and of those with a shallow or localised carrier.", "The remaining notes are on the crystal's structure and ground state.", "The crystal lies 13 meV per atom above another structure of this formula, a measured one (COD 4501809) in space group I4_1/amd."], "on_the_method": {"known_error": "This sort of defect wasn't checked systematically, but donors' levels deeper than 0.1 eV were 0.4 eV from measured ones on average, and anion vacancies' 0.6 eV; formation energies were 0.5 eV off for Schottky and Frenkel pairs, nearly all in halides, and a like calculation of neutral oxygen vacancies was 0.8 eV off."}}, "run_times": {"this_property": ["Our DFT code, r²SCAN single point (12 atoms, 60 k-points): 7 s on 4 vCPUs (AMD EPYC).", "Our DFT code, HSE06 single point with band energies (12 atoms, 45 k-points, bands at 5 k-points): 53 s on 16 vCPUs (AMD EPYC).", "Our DFT code, r²SCAN single point with band energies (12 atoms, 180 k-points, bands at 4 k-points): 8 s on 4 vCPUs (AMD EPYC).", "Our DFT code, r²SCAN DFPT Γ-point phonons, permittivity and Born charges with their ground state (12 atoms, 60 k-points, further k-points of its own for the field's response): 19 s on 16 vCPUs (AMD EPYC).", "pydefect, finite-size charge corrections, 45 runs: 2 to 4 s each on 4 vCPUs, summing to 1.8 min.", "Its runs, timed or not, include those on the perfect crystal, and any on an element, but not those behind its hull of competing phases."]}}